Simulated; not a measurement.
{"formula": "Ba2LaMnSe5", "space_group": "Cmc2_1", "property": "relaxed structure and formation energy", "method": {"name": "r²SCAN+rVV10", "program": "dft"}, "notes": ["A learned potential took the relaxation's first steps, and DFT finished it. No distortion of lower symmetry was looked for, except any that an order of spins or orbitals brings, so the crystal may be unstable against one.", "The hull is built from a list of measured and predicted phases of these elements, in the same method. Most of those were relaxed by a learned potential and then loosely by DFT, which in a few left the potential's cell as it was.", "In our tests the cohesive energies of 22 transition metals missed by 0.4 eV per atom on average, and a compound carries its elements' errors in proportion.", "A label such as Ba1 counts that element's sites, in the structure's order.", "Our list of phases has no other structure of this formula, so none was compared.", "Its gap is called direct or indirect in the zone of the magnetic cell, which is twice as large as the crystal's primitive cell and folds its bands.", "r²SCAN+rVV10 can choose the wrong magnetic order, or give one to a crystal that really has none."], "caution": "Some of these results are doubtful; see the notes after them.", "values": {"formation_energy_eV_per_atom": -1.9, "energy_above_hull_meV_per_atom": 76, "cohesive_energy_eV_per_atom": 4.75, "band_gap_eV": 0.27, "gap_is_direct": false, "least_direct_gap_eV": 0.31, "density_g_per_cm3": 5.29, "volume_Å3_per_atom": 30.12, "magnetic_order": "antiferromagnetic", "kind_of_order_is_decided_in_this_method": true, "net_moment_μB_per_formula_unit": 0.0, "dimensions_of_bonding": 3, "is_polar": true, "nearest_neighbours_Å": {"Mn–Se": 2.38, "La–Se": 2.87, "Ba–Se": 3.23}, "neighbours": {"Ba1 and Ba2": "8 Se at 3.23 to 3.63 Å", "La": "6 Se at 2.87 to 3.10 Å [LaSe₆ octahedron, angles 81 to 97°]", "Mn": "4 Se (1 at 2.38, 1 at 2.50 and 2 at 2.51 Å) [MnSe₄ tetrahedron, angles 95 to 125°]", "Se1": "2 Mn at 2.51 Å (125° apart), 1 La at 3.10 Å and 2 Ba at 3.50 and 3.51 Å", "Se2": "2 La at 2.97 Å (97° apart) and 3 Ba (2 at 3.35 and 1 at 3.45 Å)", "Se3": "1 Mn at 2.50 Å, 2 La at 3.09 Å and 3 Ba (2 at 3.46 and 1 at 3.63 Å)", "Se4": "1 La at 2.87 Å and 4 Ba (2 at 3.23 and 2 at 3.26 Å)", "Se5": "1 Mn at 2.38 Å and 4 Ba (2 at 3.32 and 2 at 3.34 Å)"}, "shortest_distances_of_other_pairs_Å": {"La–Mn": 3.72}, "lowest_mixture_of_other_formulas": [{"formula": "Ba2MnSe3", "space_group": "Pnma", "share_of_atoms": 0.667, "formation_energy_eV_per_atom": -1.942, "structure_is_from": "the Materials Project"}, {"formula": "LaSe2", "space_group": "P2_1/c", "share_of_atoms": 0.333, "formation_energy_eV_per_atom": -2.043, "structure_is_from": "the Materials Project"}], "energy_above_that_mixture_meV_per_atom": 76}, "structure": {"cell": {"a": 4.439, "b": 18.279, "c": 13.361}, "sites": [["Ba", "4a", 0, 0.1188, 0], ["Ba", "4a", 0, 0.1277, 0.3445], ["La", "4a", 0, 0.1899, 0.6576], ["Mn", "4a", 0, 0.4554, 0.2596], ["Se", "4a", 0, 0.0211, 0.6787], ["Se", "4a", 0, 0.3076, 0.0099], ["Se", "4a", 0, 0.3252, 0.3172], ["Se", "4a", 0, 0.3462, 0.6725], ["Se", "4a", 0, 0.4942, 0.9238]], "relaxed_in": "r²SCAN+rVV10", "before_relaxation": {"source": "a calculated one from the Alexandria database", "space_group": "Cmc2_1", "cell": {"a": 4.418, "b": 19.005, "c": 13.534}, "sites": [["Ba", "4a", 0, 0.123, 0], ["Ba", "4a", 0, 0.1229, 0.3516], ["La", "4a", 0, 0.1976, 0.6611], ["Mn", "4a", 0, 0.4426, 0.2767], ["Se", "4a", 0, 0.0339, 0.7024], ["Se", "4a", 0, 0.3038, 0.0143], ["Se", "4a", 0, 0.3158, 0.3189], ["Se", "4a", 0, 0.3497, 0.676], ["Se", "4a", 0, 0.4978, 0.9305]]}}, "notes_on_the_results": {"notes": ["Through its 8 Se, Ba1 shares faces with 3 Ba, edges with 3 Ba, 3 La and 2 Mn, and corners with 4 Ba, 3 La and 2 Mn. Through its 8 Se, Ba2 shares faces with 3 Ba, edges with 3 Ba, 3 La and 2 Mn, and corners with 4 Ba, 3 La and 1 Mn. Through its 6 Se, La shares edges with 6 Ba, 2 La and 2 Mn, and corners with 6 Ba. Through its 4 Se, Mn shares edges with 4 Ba and 2 La, and corners with 3 Ba and 2 Mn (Mn–Se–Mn 125°).", "The formation energy is relative to bcc Ba, double hcp La, antiferromagnetic δ-Mn (lower in r²SCAN+rVV10 than its usual form) and trigonal Se.", "Against the structure on which the magnetic orders were first compared, the lowest one's relaxation strains the crystal by up to 1.6% and shifts atoms by up to 0.12 Å.", "Calculated moments can open a gap as narrow as this crystal's in one that is really a metal, as r²SCAN's do in TaSe₂, though a real gap may also be wider."], "on_the_method": {"known_error": "On compounds with a large volume per atom in our tests, it missed measured formation enthalpies by 0.06 eV per atom and volumes by 1.7% on average. Its competing phases and elements may have used any of our builds. Put on one zero, their energies agreed within 0.13 meV per atom in nine of ten, but about one magnetic run in fifty ended in another state."}}, "run_times": {"relaxation_and_ground_state": ["The learned potential PET-OMat, first guess at the structure, which DFT may not use (18 atoms): 10 s on 4 vCPUs (AMD EPYC).", "r²SCAN+rVV10 single point (18 atoms, 20 k-points, spin-polarised): 38 s on 4 vCPUs (AMD EPYC).", "r²SCAN+rVV10 single point, 18 runs (spin-polarised): from 29 s (18 atoms, 144 k-points, light settings) to 2.2 min (72 atoms, 40 k-points, light settings) on 16 vCPUs (AMD EPYC), summing to 19 min.", "r²SCAN+rVV10 relaxation, 2 runs (spin-polarised): 92 s (18 atoms, 80 k-points, 9 steps) and 4.9 min (36 atoms, 40 k-points, 8 steps) on 16 vCPUs (AMD EPYC).", "r²SCAN+rVV10 single point with band energies, 2 runs (36 atoms, 96 k-points, spin-polarised): 4.2 min (bands at 64 k-points) and 4.7 min (bands at 39 k-points) on 16 vCPUs (AMD EPYC).", "Together these used 9.3 vCPU-hours."]}}